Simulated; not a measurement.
{"formula": "Cr2GaC", "space_group": "P6_3/mmc", "property": "electron–phonon coupling and superconductivity", "method": {"name": "An attempt at harmonic phonons and their coupling to the electrons by linear response in r²SCAN, without spin–orbit coupling, and then at the isotropic Eliashberg equations, with an assumed μ* of 0.13, the conventional value (arXiv:cond-mat/9604124), which we take at the phonons' root mean square energy", "program": "dft", "known_error": "In our tests on 39 superconductors it gave 0.3 to 5.5 times the measured transition temperature, and typically 1.3 times, on 20 its λ was typically 1.5 times the value inferred from experiment, and a few metals that hardly superconduct, or don't, got transitions of up to 12 K."}, "notes": ["The remaining notes are on the crystal's structure and ground state.", "r²SCAN can give a metal moments that are too large, or that the real one lacks, and can choose the wrong order."], "caution": "Some of these results are doubtful; see the notes after them.", "values": {"electron_phonon_coupling_lambda": null, "superconducting_temperature_K": null}, "structure": {"cell": {"a": 2.963, "c": 12.474}, "sites": [["Cr", "4f", "1/3", "2/3", 0.5834], ["Ga", "2c", "1/3", "2/3", 0.25], ["C", "2a", 0, 0, 0]], "relaxed_in": "r²SCAN", "starting_structure": "a calculated one from the Materials Project"}, "ground_state": {"method": "r²SCAN", "program": "dft", "energy_above_hull_meV_per_atom": 0, "magnetic_order": "antiferromagnetic"}, "notes_on_the_results": {"notes": ["No value is given. The ground state has moments, which a run in PBEsol didn't keep, and this calculation is of the crystal without them.", "The run's numbers follow all the same. They may be far off.", "The DFT code relaxed the crystal again in r²SCAN, where its volume is 8.2% smaller and its cell's proportions change by 4%. Linear response gave its harmonic phonons and their coupling to the electrons, on a mesh that stands for a supercell 11 Å wide. The electrons' smearing of 0.4 eV, with which the phonons were calculated, can hide a weak charge-density wave.", "Coupling: λ = 0.23, with 0.63 states per eV per atom at r²SCAN's Fermi level. The phonons that couple have a logarithmic mean of 30.6 meV and a root mean square of 41.2 meV, so λ⟨ω²⟩ = 387 meV². That product goes inversely as the mass of the atoms that move, so it weighs light atoms most, and compares the strength of scattering only between crystals of like masses. The highest phonon is 90.2 meV.", "Phonons under 29.7 meV give half of λ. By wavevector, the 37% of the zone that couples most strongly gives half. The three lowest of the 24 branches give 17%. By the atoms that move, Cr gives 0.13, Ga gives 0.06 and C gives 0.04.", "Transition: the isotropic Eliashberg equations give none down to 0.1 K with an assumed repulsion of μ* = 0.13, or even 0.10.", "The coupling makes the electrons 1 + λ = 1.23 times as heavy, and with that their heat capacity over the temperature is γ = 7.34 mJ/(mol K²) per formula unit. The bands alone give a plasma energy of E = 3.7 eV and a Fermi speed of v = 0.30 × 10⁶ m/s, in the mean over directions. With no isotropic transition, no gap, penetration depth or coherence length is given.", "With an eighth of the points on the mesh for the Fermi surface, λ comes out 19% higher. That is usually mostly the coarser mesh's own error, and no error bar. The full mesh's density of states is within 3% of the converged one. The phonons' own mesh wasn't refined. The phonons were calculated directly at only some of the wavevectors that would double the primitive cell, so an instability there could be missed. They are only interpolated at q = (0, 0, 0.5) and q = (0.5, 0, 0.5) in the reciprocal axes of the cell that is given."]}, "run_times": {"this_property": ["r²SCAN single point, 2 runs (8 atoms): 4 s (128 k-points) and 7 s (1,156 k-points) on 4 vCPUs (AMD EPYC).", "r²SCAN relaxation (8 atoms, 507 k-points, 8 steps): 10 s on 4 vCPUs (AMD EPYC).", "r²SCAN DFPT electron–phonon coupling with its ground state, Boltzmann resistivity and Eliashberg equations (8 atoms, 432 k-points, 16-point q-mesh, 8,192-point fine k- and q-mesh): 39 min on 60 vCPUs (Intel Xeon).", "Together these used 39 vCPU-hours."]}}